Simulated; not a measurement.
{"formula": "RbPaF6", "space_group": "Cmme", "property": "relaxed structure and formation energy", "method": {"name": "r²SCAN+rVV10", "program": "dft", "known_error": "On compounds of Pa to Cm in our tests, with or without rVV10, it missed over 50 measured formation enthalpies by 0.07 to 0.08 eV per atom and 147 volumes by 2.2% on average."}, "notes": ["A learned potential took the relaxation's first steps, and DFT finished it. No distortion of lower symmetry was looked for, except any that an order of spins or orbitals brings, so the crystal may be unstable against one.", "The values with spin–orbit coupling rest on a further run, with no atom moved. All the others leave it out. With Pa to Cm we haven't tested the coupling's effect on the formation energy against measurement, and it can differ much between functionals and between programs.", "The hull is built from a list of measured and predicted phases of these elements, in the same method. Most of those were relaxed by a learned potential and then loosely by DFT, which in a few left the potential's cell as it was.", "In our tests the cohesive energies of Th to Cm missed by up to 1 eV per atom.", "A label such as F1 counts that element's sites, in the structure's order.", "The formation energy is relative to bcc Rb, tetragonal Pa and F₂ molecules.", "Few compounds of Pa have been made, so a missing competing phase is likelier than usual.", "Protactinium has no stable isotope, so this crystal is radioactive.", "Where empty 5f levels set the gap, that in r²SCAN+rVV10 can be far narrower than a hybrid functional's, and we haven't tested it against measurement.", "With spin–orbit coupling a gap in r²SCAN+rVV10 is usually too narrow, so it needn't be nearer the real one than the gap without."], "values": {"formation_energy_eV_per_atom": -3.79, "energy_above_hull_meV_per_atom": 123, "cohesive_energy_eV_per_atom": 5.42, "band_gap_eV": 4.59, "gap_is_direct": false, "least_direct_gap_eV": 4.61, "density_g_per_cm3": 4.85, "volume_Å3_per_atom": 18.44, "magnetic_order": "none", "formation_energy_with_spin_orbit_eV_per_atom": -3.805, "band_gap_with_spin_orbit_eV": 4.41, "least_direct_gap_with_spin_orbit_eV": 4.41, "dimensions_of_bonding": 2, "is_polar": false, "nearest_neighbours_Å": {"Pa–F": 2.11, "Rb–F": 2.87}, "neighbours": {"Rb": "10 F (4 at 2.87, 4 at 3.01 and 2 at 3.29 Å)", "Pa": "8 F (4 at 2.11 and 4 at 2.32 Å) [PaF₈ cube]", "F1": "2 Pa at 2.32 Å (117° apart) and 1 Rb at 3.29 Å", "F2": "1 Pa at 2.11 Å and 2 Rb at 2.87 and 3.01 Å"}, "shortest_distances_of_other_pairs_Å": {"Rb–Pa": 3.87, "Pa–Pa": 3.96, "Rb–Rb": 3.96}, "lowest_mixture_of_other_formulas": [{"formula": "Rb2PaF7", "space_group": "C2/c", "share_of_atoms": 0.625, "formation_energy_eV_per_atom": -3.802, "structure_is_from": "the Materials Project"}, {"formula": "PaF5", "space_group": "I-42d", "share_of_atoms": 0.375, "formation_energy_eV_per_atom": -4.044, "structure_is_from": "our own calculations"}], "energy_above_that_mixture_meV_per_atom": 102}, "measured": ["Measured: volume 17.73 Å³/atom (diffraction)."], "structure": {"cell": {"a": 7.912, "b": 10.804, "c": 6.902}, "sites": [["Rb", "4g", 0, 0.25, 0.4826], ["Pa", "4e", 0.25, 0.25, 0], ["F", "8m", 0, 0.1406, 0.0379], ["F", "16o", 0.2239, 0.1341, 0.7552]], "relaxed_in": "r²SCAN+rVV10", "before_relaxation": {"source": "a calculated one from the Materials Project", "space_group": "Cmme", "cell": {"a": 7.957, "b": 11.495, "c": 7.014}, "sites": [["Rb", "4g", 0, 0.25, 0.4924], ["Pa", "4e", 0.25, 0.25, 0], ["F", "8m", 0, 0.1473, 0.0179], ["F", "16o", 0.2376, 0.1409, 0.7567]]}}, "notes_on_the_results": {"notes": ["Through its 8 F, Pa shares edges with 2 Pa. That count leaves out Rb.", "The strongest bonds, judged by their lengths, form layers, and the shortest contact between those is F–F at 2.93 Å.", "The crystal lies 123 meV per atom above another structure of this formula, one from our own calculations in space group Cmme too but with its atoms arranged differently. That structure has a formation energy of −3.913 eV per atom and 17.5 Å³ per atom, and is listed with 16 atoms in its primitive cell. On its own mesh of k-points, that structure's gap is 4.7 eV in r²SCAN+rVV10.", "No moments survive from a start with parallel spins.", "The band gap is indirect, from the zone-boundary point k = (0, 0, 0.5) to the zone-boundary point k = (0, 1, 0). The least direct gap lies at the zone-boundary point k = (0, 0, 0.5). Here k is in the reciprocal axes of the conventional cell."]}, "run_times": {"relaxation_and_ground_state": ["r²SCAN+rVV10 single point, 2 runs (16 atoms): 25 s (3×3×3 k-mesh) and 49 s (36 k-points, spin-polarised) on 4 vCPUs (AMD EPYC).", "r²SCAN+rVV10 relaxation, 2 runs (16 atoms): 22 s (144 k-points, 2 steps) and 95 s (36 k-points, 16 steps) on 16 vCPUs (AMD EPYC).", "r²SCAN+rVV10 single point with band energies (16 atoms, 36 k-points, bands at 56 k-points): 14 s on 16 vCPUs (AMD EPYC).", "r²SCAN+rVV10 single point with band energies (16 atoms, 36 k-points, bands at 16 k-points): 27 s on 4 vCPUs (AMD EPYC).", "r²SCAN+rVV10+SOC single point with band energies, 2 runs (16 atoms, 3×3×3 k-mesh): 51 s (bands at 12 k-points) and 4.0 min (with a search for the band edges over many further k-points) on 16 vCPUs (AMD EPYC).", "Together these used 2.0 vCPU-hours."]}}